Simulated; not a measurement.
{"property": "capture of carriers at a defect's level", "host": "α-Al₂O₃", "formula": "Al2O3", "space_group": "R-3c", "defect": "La on a site of Al next to Zn on a site of Al", "symbol": "La_Al–Zn_Al", "level": "(+3/+2)", "series": ["Capture at the levels of La_Al–Zn_Al in α-Al₂O₃", "Capture at the (+3/+2) level of La_Al in α-Al₂O₃, alone and with a neighbouring defect", "Capture at the (+3/+2) level of Zn_Al in α-Al₂O₃, alone and with a neighbouring defect"], "method": "Every value is calculated by DFT, and not measured, in our plane-wave PAW DFT code. Each is under its method's name: the screened hybrid HSE06; DD-r²SCAN, which is r²SCAN with a share of 1/ε∞ = 0.322 of unscreened exact exchange; the middle-range hybrid HISS; or plain r²SCAN, whose gap is too narrow. The cell has 190 sites, on r²SCAN's lattice, with one mean-value k-point and smooth cutoffs centred on 510 eV (HSE06 and HISS) and 540 eV (DD-r²SCAN and r²SCAN). Each charge's start came from a search of many sites, shapes and spins in r²SCAN and HSE06, on an earlier build. HSE06 relaxed those starts. To find two states that a downhill path joins, one charge's structure is then given the other charge and relaxed. Each method relaxed both states at those spins, and followed each along the line through the minima, with closed shells kept unpolarised. Lower electronic states were searched for at both minima's structures, and not at the other points. The points take a looser SCF tolerance than the default, which moved a test's energy by under 0.2 meV. Where the carrier leaves its orbital on the defect, the difference of the two curves is extended as a straight line. Levels have Kumagai and Oba's correction (Phys. Rev. B 89, 195205), and count from that method's own band edges. The ions beyond the cell are added, as a second vibration that a point charge displaces, to the relaxation energies, Huang–Rhys factors, light, barriers and cross-sections. Cross-sections follow Alkauskas, Yan and Van de Walle (Phys. Rev. B 90, 075202), on each method's anharmonic curves. All take HSE06's electron–phonon coupling with the bands within 26 meV of the edge, uncorrected for the cell's charge, and a point charge's Sommerfeld factor at HSE06's harmonic mean mass. That analysis is by our own code. There is no spin–orbit coupling, dispersion term, vibrational entropy or narrowing of the gap by vibrations.", "lab_check": {"result": "This kind missed most of the marks that were set before it was compared with measurements. Only its levels passed. The figures are HSE06's, mostly for Si, Ge and GaN, and no gate oxide or silicon nitride was checked.", "levels": "Passed in HSE06 and DD-r²SCAN, and missed in the other two. 55 of 57 were found, and missed by 0.13 eV on average (10% of the gap), and by up to 0.67. DD-r²SCAN's missed by 0.13, HISS's by 0.18 and r²SCAN's by 0.28. Differences within a host missed by 0.14 eV, which is 90% of their mean size, though those over 0.2 eV had the right sign in 93% of pairs. The only three in oxides (Ga₂O₃ and ZnO) were all about 0.4 eV too shallow (34 to 71% of their depth). HSE06's gaps of GaN and AlN are 8% too narrow, and the other hybrids' 5 to 16% too wide. Oxides' gaps may be further off.", "relaxation_energies": "Missed. 20 were too large by 0.17 eV on average (53% of the measured mean), as an offset and not a factor, and the other hybrids' were larger still. In GaN about 0.07 eV of that comes from how the measured ones are defined. Changes within a host were good to 28%, and those over 0.1 eV had the right sign in 96% of pairs. Ten phonon energies were 37% too low, largely as they leave out the ions beyond the cell.", "light": "Missed. All 16 energies were too low, by 0.45 eV on average (17%; DD-r²SCAN's missed by 12% and HISS's by 11%) and by up to 1.3 in ZnO, though changes over 0.2 eV within a host all had the right sign. Ten widths in GaN were within 11% on average, but their order was unreliable.", "cross_sections": "Missed badly. 30 of 44 got a value. The 16 that release under three times their relaxation energy were off by a median factor of 10, and by up to 10⁵. The other 14 were off by a median factor of about 6,000, and by up to 10¹⁰ or more, nearly all too low, as were all 7 at attractive centres.", "barriers": "Missed. The cross-sections' own had a value for only 11, which missed by 0.02 eV on average, or as much as their size. Of the 16 classical barriers on the curves, 8 were under 0.1 eV, and the rest were 0.12 to 2.3 eV. So a high barrier or a small cross-section here doesn't show that the real capture is slow."}, "known_error": "A random sample, of 69 levels of 25 defects, was repeated in HSE06 in a cell about twice as large, at one k-point. In gaps over 2 eV the levels moved by 0.3% of the gap on average, the relaxation energies by 1.5% of their mean and the barriers by 5% of theirs. In narrower gaps those were 1.3%, 7% and 27%, the last mostly in a few cases. Cross-sections typically moved under twofold, but at worst by over 10⁵ (in Ge). By the later, fuller set of those repeats, about one in nine distances between the minima, and one in seven Huang–Rhys factors, moved by 10% or more. Searching 26 crossings in all coordinates changed their barriers by about 20% of their mean, and lowered 5 by over 0.1 eV. In a small cell, VASP's HSE06 repeated 172 sums of the two relaxation energies to 0.3% of their mean in the wider gaps, and to 0.5% in the narrower. In one more it ended in another electronic state, and was 55% higher. A barrier that rests on an extended curve is rough. Searching 61 defects again, with three times the random moves, found a lower state at 7 of their 183 stable charges (4%).", "definitions": "Q is the mass-weighted distance along the straight line from the higher charge's minimum (x = 0) to the lower's (x = 1). A charge's relaxation energy is its energy at the other's structure above its own minimum. Its phonon energy is from the cell's curvature along Q about that minimum, and its Huang–Rhys factor counts the phonons in its relaxation. A barrier on the curves is the least classical energy at which the two states meet, with the carrier at its band's edge. Tunnelling or a crossing off the line can make a real activation energy far lower, and a repulsive centre's field adds to it. Marcus's is (released − λ)²/4λ, for the mean relaxation energy λ, where the two are within twofold. A capture is inverted if it releases more than the final charge's relaxation energy. Light's energies are vertical ones, between the level and that band's edge. They're given where they lie in the gap and both charges keep the carrier on the defect, and don't show that it glows. A width is at half height, for a Gaussian. It takes one vibration along the line for all those in the cell, and so is narrower than they would give wherever soft and stiff ones both take part. A cross-section is for direct capture by many phonons alone, into one final structure, and is the coefficient over √(3kT/m), with the density-of-states mass. It leaves out capture through excited or hydrogen-like states, other vibrations, Auger capture and light, so a real one can be far larger. The carrier is taken to be in its band, though many oxides trap holes by themselves. A host's atom between the sites, with an empty site beside it, has sometimes just swung aside by about 1 Å, with its bonds whole. A small v is a vacancy.", "notes_with_values_in_HSE06_unless_they_name_another_method": ["Some of these results are doubtful; see the notes after them."], "band_gap_eV": {"HSE06": 8.11, "DD-r²SCAN": 10.15, "HISS": 9.45, "r²SCAN": 7.15}, "level_above_valence_band_eV": {"HSE06": 0.05, "DD-r²SCAN": 1.1, "HISS": 0.54, "r²SCAN": -0.52}, "distance_between_the_minima_u½Å": {"HSE06": 1.89, "DD-r²SCAN": 2.25, "HISS": 2.23, "r²SCAN": 0.91}, "longest_move_of_an_atom_Å": {"HSE06": 0.18, "DD-r²SCAN": 0.21, "HISS": 0.21, "r²SCAN": 0.07}, "part_of_each_relaxation_energy_from_ions_beyond_the_cell_eV": 0.39, "states": [{"charge": 3, "net_spin_μB": 4, "structure_in_HSE06": "One Zn lies 0.44 Å from a 6-fold site of Al, with 4 O at 1.86 to 2.07 Å. One La lies 0.55 Å from a 6-fold site of Al, with 10 O at 2.20 to 3.06 Å. Those two atoms are 3.38 Å apart.", "relaxation_is_a_rough_one_from_an_extended_curve_in": "HSE06 and r²SCAN", "relaxation_energy_eV": {"HSE06": 1.08, "DD-r²SCAN": 1.41, "HISS": 1.36, "r²SCAN": 0.49}, "phonon_energy_meV": {"HSE06": 46, "DD-r²SCAN": 47, "HISS": 47, "r²SCAN": 31}, "Huang_Rhys_factor": {"HSE06": 19.0, "DD-r²SCAN": 25.0, "HISS": 24.0, "r²SCAN": 6.6}}, {"charge": 2, "net_spin_μB": 3, "structure_in_HSE06": "One Zn lies 0.45 Å from a 6-fold site of Al, with 4 O at 1.86 to 2.07 Å. One La lies 0.57 Å from a 6-fold site of Al, with 10 O at 2.15 to 3.00 Å. Those two atoms are 3.34 Å apart.", "relaxation_energy_eV": {"HSE06": 1.5, "DD-r²SCAN": 1.93, "HISS": 1.92, "r²SCAN": 0.57}, "phonon_energy_meV": {"HSE06": 57, "DD-r²SCAN": 55, "HISS": 55, "r²SCAN": 45}, "Huang_Rhys_factor": {"HSE06": 23.0, "DD-r²SCAN": 32.0, "HISS": 32.0, "r²SCAN": 7.5}}], "electron_capture": {"reaction": "La_Al–Zn_Al(+3) + e⁻ → La_Al–Zn_Al(+2)", "centre": "attractive", "energy_released_eV": {"HSE06": 8.06, "DD-r²SCAN": 9.05, "HISS": 8.9, "r²SCAN": 7.67}, "barrier_rests_on_an_extended_curve_in": "HSE06, DD-r²SCAN, HISS and r²SCAN", "barrier_on_the_curves_eV": {"HSE06": "over 2.5", "DD-r²SCAN": "over 2.5", "HISS": "over 2.5", "r²SCAN": "over 2.5"}, "Marcus's_barrier_eV": {"HSE06": "over 2.5", "DD-r²SCAN": "over 2.5", "HISS": "over 2.5", "r²SCAN": "over 2.5"}, "emitted_light_eV": {"HSE06": 6.56, "DD-r²SCAN": 7.12, "HISS": 6.98, "r²SCAN": 7.11}, "its_width_at_0_K_eV": {"DD-r²SCAN": 0.8, "HISS": 0.8, "r²SCAN": 0.53}, "no_cross_section": "No usable electron–phonon coupling was obtained."}, "hole_capture": {"reaction": "La_Al–Zn_Al(+2) + h⁺ → La_Al–Zn_Al(+3)", "centre": "repulsive", "energy_released_eV": {"HSE06": 0.05, "DD-r²SCAN": 1.1, "HISS": 0.54, "r²SCAN": -0.52}, "barrier_rests_on_an_extended_curve_in": "DD-r²SCAN", "barrier_on_the_curves_eV": {"DD-r²SCAN": 0.04}, "Marcus's_barrier_eV": {"HSE06": 0.3, "DD-r²SCAN": 0.05, "HISS": 0.18, "r²SCAN": 0.52}, "absorbed_light_that_frees_the_carrier_eV": {"HSE06": 1.55, "DD-r²SCAN": 3.03, "HISS": 2.47}, "no_cross_section": "No usable electron–phonon coupling was obtained."}, "agreement_between_methods": {"the_level_lies": {"in the gap's lower half": "HSE06, DD-r²SCAN and HISS", "outside the gap": "r²SCAN"}, "the_lower_barrier_on_the_curves_is": {"the hole's": "HSE06, DD-r²SCAN, HISS and r²SCAN"}, "the_electron's_capture_is": {"inverted": "HSE06, DD-r²SCAN, HISS and r²SCAN"}, "the_hole's_capture_is": {"not inverted": "HSE06, DD-r²SCAN, HISS and r²SCAN"}, "range_of_λ_among_the_hybrids_as_percent_of_its_mean": 25}, "atoms_in_HSE06": {"orbital_that_takes_the_carrier": "By Löwdin's projections at x = 0.5 and one k-point, which can make like atoms differ, it has 38% on O11 (mostly p), 31% on O5 (mostly p) and 6% on La1 (mostly d), and 12% on the half of the atoms that is furthest from the defect.", "bonds_and_near_distances_that_change_most_Å_from_+3_to_+2": ["Al2–O11 2.215 → 1.979", "O5–O11 2.13 → 2.33", "Al4–O11 1.955 → 1.809", "Al2–O10 1.815 → 1.914", "O5–La1 2.239 → 2.146", "Al3–O14 1.886 → 1.977", "Al1–O5 1.877 → 1.808"], "columns": "atom | place at x = 0, in Å from the defect's middle | move to x = 1, in Å | moments at x = 0 and 1, in μB | Bader charges likewise", "nearest_atoms": ["Zn1 | -0.02 1.34 1.03 | -0.01 0.00 0.01 | 0.02 0.02 | 1.36 1.36", "La1 | 0.02 -1.34 -1.03 | 0.04 0.05 0.01 | 0.09 0.06 | 2.17 2.15", "O1 | 0.83 2.96 1.41 | 0.00 0.00 0.00 | 0.02 0.01 | -1.59 -1.60", "O2 | -1.84 1.27 1.53 | -0.01 -0.01 0.00 | 0.00 0.00 | -1.62 -1.62", "O3 | 1.05 -0.21 1.32 | 0.00 0.00 0.00 | 0.02 0.02 | -1.60 -1.60", "O4 | -0.88 0.64 -0.72 | -0.01 0.03 0.00 | 0.27 0.31 | -1.35 -1.32", "O5 | -1.24 -3.17 -0.70 | 0.16 0.08 -0.03 | 0.31 0.00 | -1.39 -1.62", "O6 | 2.22 -1.62 -0.68 | 0.04 -0.01 0.01 | 0.27 0.28 | -1.43 -1.42", "O7 | 0.74 -0.04 -2.95 | 0.00 0.02 -0.02 | 0.03 0.02 | -1.64 -1.65", "O8 | 0.80 -2.68 -2.94 | 0.02 0.01 -0.01 | 0.01 0.01 | -1.66 -1.67", "O9 | 1.66 1.24 -0.91 | 0.01 -0.01 0.00 | 0.69 0.68 | -1.08 -1.09", "O10 | -1.53 -1.24 1.30 | -0.03 -0.03 -0.02 | 0.00 0.00 | -1.71 -1.70", "Al1 | -0.01 -4.30 0.16 | 0.00 0.04 -0.03 | 0.01 0.00 | 2.59 2.59", "Al2 | -2.40 -2.71 0.70 | -0.01 -0.11 -0.13 | 0.01 0.00 | 2.58 2.59", "O11 | -3.15 -4.08 -0.86 | -0.05 0.03 0.10 | 0.52 0.00 | -1.25 -1.72", "O12 | 3.98 -2.81 -0.89 | 0.01 0.00 0.00 | 0.56 0.55 | -1.21 -1.22", "O13 | 3.11 1.45 -2.85 | 0.00 0.00 0.00 | 0.15 0.15 | -1.60 -1.60", "Al3 | -2.34 -5.58 -1.66 | -0.05 0.08 0.07 | 0.01 0.00 | 2.59 2.59", "Al4 | -4.81 -4.13 0.17 | 0.03 -0.01 -0.06 | 0.01 0.00 | 2.59 2.59", "O14 | -1.62 -6.79 -2.92 | -0.02 0.01 0.01 | 0.00 0.00 | -1.72 -1.72"]}, "curves_in_HSE06": {"columns": "x | Q in u½Å | the cell's energy in eV above its own minimum, of La_Al–Zn_Al(+3) | of La_Al–Zn_Al(+2). Brackets mark a point that the curve leaves out, as one charge's electrons are changing their state there or before it, and a dash one that wasn't obtained.", "points": ["-1.62 | -3.06 | 2.601 | –", "-1.19 | -2.26 | 1.403 | –", "-0.79 | -1.50 | 0.607 | –", "-0.41 | -0.77 | 0.156 | (1.317)", "0.00 | 0.00 | 0.000 | (1.109)", "0.25 | 0.47 | 0.055 | 0.720", "0.50 | 0.95 | 0.204 | 0.329", "0.75 | 1.42 | 0.404 | 0.084", "1.00 | 1.89 | (0.579) | 0.000", "1.32 | 2.51 | (0.799) | 0.149", "1.65 | 3.12 | – | 0.612", "1.97 | 3.72 | – | 1.415", "2.29 | 4.34 | – | 2.617"]}, "host_crystal": {"primitive_cell_Å": ["-4.7596 0.0000 0.0000", "2.3798 -4.1219 0.0000", "-2.3798 1.3740 4.3321"], "supercell_matrix": [[-2, -3, -1], [0, 2, -1], [3, 0, -1]], "nearest_image_Å": 12.7, "means_over_directions_in_r²SCAN": {"optical_permittivity": 3.1, "static_permittivity": 10.1, "mean_longitudinal_optical_phonon_meV": 108}, "masses_of_one_band_and_valley_in_HSE06": {"electron": {"density_of_states": 0.38, "harmonic_mean": 0.38}, "hole": {"density_of_states": 2.1, "harmonic_mean": 0.9}}}, "notes_on_the_results": {"notes_with_values_in_HSE06_unless_they_name_another_method": ["The search for starts, in HSE06 or r²SCAN, met a state well under its own lowest La_Al–Zn_Al(+3), at this charge or another, in which the host had rearranged further or another defect had formed. That state wasn't taken as a start.", "In the search for starts La_Al–Zn_Al(+3) had another spin within 0.1 eV, so its spin is undecided.", "The search for starts, in HSE06 or r²SCAN, met a state well under its own lowest La_Al–Zn_Al(+2), at this charge or another, in which the host had rearranged further or another defect had formed. That state wasn't taken as a start.", "In the search for starts La_Al–Zn_Al(+2) had another spin within 0.1 eV, so its spin is undecided.", "When the lowest La_Al–Zn_Al(+3) was given an electron, it relaxed to a state 0.10 eV above the lowest La_Al–Zn_Al(+2).", "In HSE06, DD-r²SCAN and HISS the carrier changes its orbital on the defect between the minima. The curves keep to one orbital, so barriers beyond that change are less sure.", "In DD-r²SCAN and HISS the charge correction of La_Al–Zn_Al(+3) is large or fits poorly, so the level is less sure.", "In r²SCAN an atom ended over 0.25 Å from its start, so the values are for another structure than HSE06's.", "In r²SCAN the level lies outside the gap, so one of the two charges would give up its carrier to a band."]}, "run_times": ["HSE06 relaxation and search for lower electronic states in our DFT code, 4 runs (190 atoms): 29 to 70 s each on one H100.", "HSE06 in our DFT code: both charges' relaxations, the points of both curves, and the searches for lower electronic states (190 atoms): 203 s on one H100.", "HSE06 relaxation of the perfect supercell, and band edges in the primitive cell, in our DFT code (190 atoms): 22 s on one H200.", "HSE06 electron–phonon couplings with the band edges in our DFT code (190 atoms): 140 s on one H100.", "DD-r²SCAN in our DFT code: both charges' relaxations, the points of both curves, and the searches for lower electronic states (190 atoms): 265 s on one H100.", "DD-r²SCAN relaxation of the perfect supercell, and band edges in the primitive cell, in our DFT code (190 atoms): 14 s on one H200.", "HISS in our DFT code: both charges' relaxations, the points of both curves, and the searches for lower electronic states (190 atoms): 247 s on one H100.", "HISS relaxation of the perfect supercell, and band edges in the primitive cell, in our DFT code (190 atoms): 28 s on one H200.", "r²SCAN in our DFT code: both charges' relaxations, the points of both curves, and the searches for lower electronic states (190 atoms): 1,137 s on 32 vCPUs (AMD EPYC 9755).", "r²SCAN relaxation of the perfect supercell, and band edges in the primitive cell, in our DFT code (190 atoms): 12 s on 32 vCPUs (AMD EPYC)."]}